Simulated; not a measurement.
{"formula": "FrCoCl3", "space_group": "P6_3/mmc", "property": "band gap", "method": {"name": "HSE06, without phonons or spin–orbit coupling, but for the values that name the coupling", "program": "dft", "known_error": "In our tests on 44 magnetic insulators of 3d metals, HSE06 missed the measured gap, mostly an edge of absorption, by 0.7 eV on average, and was usually too wide."}, "notes": ["HSE06's band edges were sought on its k-mesh, at points where the ground state's bands lie at or near their edges, and where its own levels pointed to a narrower gap. So a place that symmetry doesn't fix is usually taken from those bands, and is only rough.", "Excitations within a partly filled d shell can absorb light far below this gap.", "That is with the moments along c, and is only an estimate, since a magnet's band edges may be other states in the two methods.", "Coordinates of k are in the reciprocal axes of the conventional cell.", "The remaining notes are on the crystal's structure and ground state.", "Nearly all the compounds of Fr from which the hull is built are copies of like elements' compounds, so a missing competing phase is likelier than usual.", "r²SCAN+U+rVV10 can choose the wrong magnetic order, or give one to a crystal that really has none."], "caution": "Some of these results are doubtful; see the notes after them.", "structure": {"cell": {"a": 7.268, "c": 5.97}, "sites": [["Fr", "2c", "1/3", "2/3", 0.25], ["Co", "2a", 0, 0, 0], ["Cl", "6h", 0.8448, 0.6896, 0.25]], "relaxed_in": "r²SCAN+U+rVV10 (U = 2.3 eV on Co)", "starting_structure": "a guess, made by putting other elements into another crystal's structure, with its cell estimated from like compounds, by learned potentials and a fit to DFT's volumes"}, "values": {"band_gap_eV": 4.35, "gap_type": "indirect", "valence_top_at": "near k = (0.33, 0, 0)", "conduction_bottom_at": "A", "least_direct_gap_eV": 4.4, "least_direct_gap_at": "near k = (0.33, 0, 0)", "band_gap_with_spin_orbit_eV": 4.34, "sizes_of_the_largest_moments_within_atomic_spheres_μB": {"Co": 2.68}}, "ground_state": {"method": "r²SCAN+U+rVV10", "program": "dft", "energy_above_hull_meV_per_atom": 0, "band_gap_eV": 3.03, "band_gap_with_spin_orbit_eV": 3.02, "magnetic_order": "antiferromagnetic"}, "notes_on_the_results": {"notes": ["Those differ slightly, which adds to the error of any difference between the runs, and can by itself fail a check.", "HSE06's state is the lower of two that were found with the d or f orbitals filled differently, by 238 meV per atom.", "The gap with spin–orbit coupling is HSE06's, less the 0.01 eV that the coupling takes from the gap in r²SCAN+U+rVV10 on this structure."]}, "run_times": {"this_property": ["HSE06 single point with band energies (10 atoms, 36 k-points, bands at 2 k-points, spin-polarised): 4.4 min on 32 vCPUs (Intel Xeon).", "PBEsol+U single point, 6 runs (10 atoms, 12 k-points, spin-polarised): 10 to 25 s each on 4 vCPUs (Intel Xeon), summing to 1.9 min.", "PBEsol+U search for the lowest filling of the orbitals (10 atoms, 12 k-points, spin-polarised, light settings): 43 s on 4 vCPUs (Intel Xeon).", "HSE06 single point with band energies (10 atoms, 36 k-points, bands at 2 k-points, spin-polarised): 45 s on 32 vCPUs (Intel Xeon).", "Together these used 2.9 vCPU-hours."]}}